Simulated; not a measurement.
{"defect": "interstitial O", "place": "4.4 Å into the amorphous Al₂O₃ from interface 1, amorphous InGaZn₄O₇ under amorphous Al₂O₃", "stack": "amorphous Al₂O₃ on amorphous InGaZn₄O₇", "series": ["interstitial O in a stack of amorphous Al₂O₃ on amorphous InGaZn₄O₇, by its depth at interface 1, amorphous InGaZn₄O₇ under amorphous Al₂O₃"], "model": "The clean cell has 273 atoms and is 11.0 × 11.0 Å in the plane. It repeats 14 Å of amorphous InGaZn₄O₇ and 11 Å of amorphous Al₂O₃, with no vacuum. The periodic stack has 14 Å of amorphous InGaZn₄O₇ and 11 Å of amorphous Al₂O₃, with two abrupt interfaces and no hydrogen. Both glasses were melted and quenched together, with walls to keep their cations from mixing, on the learned potential NEP89, and then annealed on the learned potential PET-MAD, while a restraint kept the layers from polarising along the normal. This one was chosen from 10 that r²SCAN relaxed, by their energies, gaps, built-in fields and odd coordinations. r²SCAN aged it by keeping whichever of 490 local disturbances lowered it, and relaxed its atoms and its period at a fixed area. The disorder of so small a cell leaves a built-in field of about 0.6 V/nm in the amorphous Al₂O₃, in r²SCAN. It is one model of many possible local structures.", "method": "Plane-wave PAW DFT in our DFT code, with waves that fade out about a cutoff of 510 eV and end at 561, the one k-point (¼, ¼, ¼) and 0.01 eV of Gaussian smearing. The meta-GGA r²SCAN and the screened hybrid HSE06 each relaxed all the atoms, at a fixed lattice. The learned potential PET-MAD, which knows no charge, relaxed 78 starts near this site and proposed 32 forms. Rough neutral single points, and then the relaxed states' orbitals, suggested which charges could be stable with the Fermi level between about -0.2 and 4.1 eV on HSE06's scale below. No charge past ±4 was tried, nor past ±2 in a cell that differs from the clean one only by an O atom or an added H. r²SCAN relaxed the likeliest forms, and some that were built by rule, with the charge +2, +1, 0, −1 or −2. In each charge that it held, it also relaxed any new form among the lowest two that another learned potential found from those forms and 32 or more distortions. That search had two rounds, whose starts and forms are counted together, repeats included. The second had more and other distortions, and handed up to twice as many forms to r²SCAN. HSE06 relaxed the lowest of them and further starts, with the charge +2, +1, 0, −1 or −2. Each charge's lowest state was then solved again, in every functional, with a free spin and a search for lower electronic states. A charge counts only if it stays at the defect. Its periodic images are removed by this study's own solution of Komsa and Pasquarello's model, with a Gaussian charge and a fitted dipole between layers of calculated permittivity, lined up at the far atoms. As a check, HSE06 relaxed each state again in a cell of twice the area, without that search. A layer's band edges are calculated apart, in the same functional on a k-mesh, and lined up by the potential at its inner atoms. They are the bulk material's, and lack a thin layer's confinement, though a monolayer's are those of the lone sheet. A crystal's have r²SCAN's shift from spin–orbit coupling, which nothing else has, and a glass's lie in the tails of its bands. No energy has vibrations or temperature.", "known_errors": "Against 10 measured levels of dangling bonds at Si and SiC under SiO₂, HSE06 was 0.58 eV off on average (28% of the gap). That failed our check, as it did no better between like cases than predicting no change. On Si its +1/0 levels were on average 0.31 eV too low (28%), and its 0/−1 levels 0.13 eV too high (12%). On SiC those of a C adatom over a second-layer C, which may not be the measured centre, were 2.01 eV too high (62%). Against 46 measured levels of main-group defects in bulk crystals, placed in the middle of such stacks' channels, HSE06 gave a value for 43, and was 0.13 eV off on average (7% of the gap). That missed our marks, but beat predicting no change between like cases. Against 24 measured levels of transition metals placed likewise, HSE06 was 0.18 eV off on average (13% of the gap). That passed our check. Against 9 measured levels in insulators, which are less surely assigned, HSE06 gave a value for 7, and was 0.54 eV off on average (8% of the insulator's calculated gap), mostly too low. That missed our marks, but beat predicting no change between like cases. Against 36 measured valence offsets at insulators, HSE06 was 0.73 eV off on average (36% of their size), mostly too low. That missed our marks, but beat predicting no change between like cases. HSE06's isotropic hyperfine couplings were a median of 22% from 9 measured ones. That missed our marks, but beat predicting no change between like cases. A 4×4 k-mesh moved r²SCAN's formation energies of seven defects by up to 0.03 eV (about 1%) in a stack on Si that is 12 Å wide, and a Si vacancy's by 0.18 eV (about 5%) in one of 11 Å. The search for forms had one round unless the method says two, and it can miss a lower one, above all in a glass. After one round, a harder search put some charge over 0.1 eV lower in r²SCAN in 18 of 70 random defects, by 0.55 eV on average (19% of those formation energies) and up to 1.3. After two, a third round did so in 8 of 50 others, by 0.47 eV on average (23% of those formation energies) and up to 1.0. A state with fewer than two unpaired electrons had our DFT code's light search for lower electronic states, and its standard one lowered none of 180 such states. In 139 defects, VASP's r²SCAN levels on the same structures differed by 0.02 eV on average (0.8% of the first layer's HSE06 gap).", "notes": ["In HSE06 these atoms have left their sites in the clean stack, by up to 2.2 Å: in charge +2, O228. The energies and levels of such a charge include that rearrangement.", "In charge 0 the atoms ended in different forms in HSE06 and r²SCAN, so part of their difference is one of structure.", "In HSE06's charge 0 the added atom has displaced one of the stack's own, which leaves O216 as the interstitial. ", "In HSE06's charge +2 and +1 the added atom has pushed one of the stack's own over 2 Å away. The place given is the added atom's, and the trap may lie several Å from it.", "A cell of twice the area moves HSE06's energy of charge +2 by +0.58 eV, so the values aren't converged to better than that.", "The defect may have further levels in its own layer's wider gap, since a charge whose orbital lies in the bands of amorphous InGaZn₄O₇ can't be kept on it here.", "A level within about 1 eV of an edge of amorphous Al₂O₃ may be that of a carrier which the glass traps by itself, beside the defect.", "In charge +2 it lies 2.2 Å into the amorphous Al₂O₃ from interface 1, amorphous InGaZn₄O₇ under amorphous Al₂O₃.", "In charge +1 it lies 1.9 Å into the amorphous Al₂O₃ from interface 1, amorphous InGaZn₄O₇ under amorphous Al₂O₃."], "conventions": "Edges, levels and orbitals count from each functional's own valence edge of amorphous InGaZn₄O₇, where that layer comes nearest to the defect. A formation energy has the Fermi level there, and exchanges atoms with O₂ molecules. Atoms keep their numbers in the clean stack. The near atoms' places count from the defect's centre, with z across the layers. Each is at its periodic image nearest that, so a bond may cross the cell's edge. An IAO charge is an atom's charge in our DFT code's intrinsic atomic orbitals. A distortion includes any shift of whole layers against each other, which so small a cell can exaggerate.", "band_edges_eV": {"HSE06": {"amorphous InGaZn₄O₇": {"valence": 0.0, "conduction": 2.47}, "amorphous Al₂O₃": {"valence": 0.03, "conduction": 5.47}}, "HISS": {"amorphous InGaZn₄O₇": {"valence": 0.0, "conduction": 3.4}, "amorphous Al₂O₃": {"valence": -0.06, "conduction": 6.45}}, "TASK": {"amorphous InGaZn₄O₇": {"valence": 0.0, "conduction": 2.25}, "amorphous Al₂O₃": {"valence": -0.11, "conduction": 6.01}}, "r²SCAN": {"amorphous InGaZn₄O₇": {"valence": 0.0, "conduction": 1.32}, "amorphous Al₂O₃": {"valence": -0.01, "conduction": 4.36}}}, "lowest held charges as the Fermi level rises through the gap of amorphous InGaZn₄O₇": {"HSE06": ["+2", "+1", "0", "−2"], "HISS": ["+2", "+1", "0", "−2"], "TASK": ["0", "−2"], "r²SCAN": ["0", "−2"]}, "charge_transition_levels": [{"charges": "+2/+1", "eV": {"HSE06": 0.43, "HISS": 0.85, "TASK": -0.73}, "against amorphous InGaZn₄O₇": {"in the gap": ["HSE06", "HISS"], "under the valence edge": ["TASK"]}, "in_HSE06": {"both_charges_can_be_the_lowest": true, "mass_weighted_distortion_angstrom_root_u": 16.5, "note": "The two charges differ in their bonds, so the distortion and any relaxation energy include that rebonding, which may have a barrier.", "from the edges of amorphous InGaZn₄O₇, eV": {"over_valence": 0.43, "under_conduction": 2.04}, "from the edges of amorphous Al₂O₃, eV": {"over_valence": 0.4, "under_conduction": 5.04}, "eV in a cell of twice the area": -0.02}}, {"charges": "+1/0", "eV": {"HSE06": 0.77, "HISS": 1.27, "TASK": -0.15, "r²SCAN": -0.04}, "against amorphous InGaZn₄O₇": {"in the gap": ["HSE06", "HISS"], "under the valence edge": ["TASK", "r²SCAN"]}, "in_HSE06": {"both_charges_can_be_the_lowest": true, "mass_weighted_distortion_angstrom_root_u": 16.5, "note": "The two charges differ in their bonds, so the distortion and any relaxation energy include that rebonding, which may have a barrier.", "from the edges of amorphous InGaZn₄O₇, eV": {"over_valence": 0.77, "under_conduction": 1.71}, "from the edges of amorphous Al₂O₃, eV": {"over_valence": 0.74, "under_conduction": 4.7}, "at the fixed atoms of charge +1": {"vertical_level_eV": 2.54, "relaxation_energy_eV": 1.77}, "eV in a cell of twice the area": 0.65}}, {"charges": "0/−1", "eV": {"HSE06": 2.31, "HISS": 2.97, "TASK": 0.81}, "against amorphous InGaZn₄O₇": {"in the gap": ["HSE06", "HISS", "TASK"]}, "in_HSE06": {"both_charges_can_be_the_lowest": false, "mass_weighted_distortion_angstrom_root_u": 20.7, "note": "The two charges differ in their bonds, so the distortion and any relaxation energy include that rebonding, which may have a barrier.", "from the edges of amorphous InGaZn₄O₇, eV": {"over_valence": 2.31, "under_conduction": 0.17}, "from the edges of amorphous Al₂O₃, eV": {"over_valence": 2.28, "under_conduction": 3.16}, "eV in a cell of twice the area": 2.28}}, {"charges": "0/−2", "eV": {"HSE06": 1.56, "HISS": 2.03, "TASK": 0.45, "r²SCAN": 0.6}, "against amorphous InGaZn₄O₇": {"in the gap": ["HSE06", "HISS", "TASK", "r²SCAN"]}, "in_HSE06": {"both_charges_can_be_the_lowest": true, "mass_weighted_distortion_angstrom_root_u": 22.4, "note": "The two charges differ in their bonds, so the distortion and any relaxation energy include that rebonding, which may have a barrier.", "from the edges of amorphous InGaZn₄O₇, eV": {"over_valence": 1.56, "under_conduction": 0.91}, "from the edges of amorphous Al₂O₃, eV": {"over_valence": 1.53, "under_conduction": 3.9}, "eV in a cell of twice the area": 1.59}}, {"charges": "−1/−2", "eV": {"HSE06": 0.82, "HISS": 1.08, "TASK": 0.09}, "against amorphous InGaZn₄O₇": {"in the gap": ["HSE06", "HISS", "TASK"]}, "in_HSE06": {"both_charges_can_be_the_lowest": false, "note": "The two charges differ in their bonds, so the distortion and any relaxation energy include that rebonding, which may have a barrier.", "from the edges of amorphous InGaZn₄O₇, eV": {"over_valence": 0.82, "under_conduction": 1.66}, "from the edges of amorphous Al₂O₃, eV": {"over_valence": 0.79, "under_conduction": 4.65}, "at the fixed atoms of charge −1": {"relaxation_energy_eV": 2.1}, "eV in a cell of twice the area": 0.89}}], "U = E(q+1) + E(q−1) − 2E(q), in eV, by q": {"+1": {"HSE06": 0.34, "HISS": 0.42, "TASK": 0.58}, "0": {"HSE06": 1.54, "HISS": 1.71, "TASK": 0.96}, "−1": {"HSE06": -1.49, "HISS": -1.89, "TASK": -0.72}}, "charge_states": [{"charge": "+2", "formation_energy_eV": {"HSE06": -0.33, "HISS": -1.3}, "in_HSE06": {"net_spin_moment_mu_B": 0, "atoms": [{"atom": "O274", "bonds_angstrom": {"Al192": 1.782, "Al144": 1.875, "Al149": 1.875}, "bond_angles_degrees": [89.2, 125.4, 127.4], "iao_charge": -0.89}, {"atom": "Ga9", "bonds_angstrom": {"O247": 1.787, "O258": 1.815, "O77": 1.852, "O237": 1.925}, "bond_angles_degrees": [96.5, 98.7, 106.9, 109.4, 120.0, 124.8], "iao_charge": 1.06, "iao_charge_in_the_clean_stack": 1.06}, {"atom": "O104", "bonds_angstrom": {"Al186": 1.716, "Zn38": 1.835, "Zn24": 2.174}, "bond_angles_degrees": [92.0, 113.8, 153.6], "iao_charge": -1.1, "iao_charge_in_the_clean_stack": -1.06}, {"atom": "Zn24", "bonds_angstrom": {"O203": 1.918, "O247": 2.019, "O237": 2.132, "O273": 2.155, "O104": 2.174}, "iao_charge": 1.56, "iao_charge_in_the_clean_stack": 1.56}, {"atom": "O255", "bonds_angstrom": {"Al146": 1.78, "Al144": 1.851, "Zn34": 1.946}, "bond_angles_degrees": [100.5, 115.1, 140.0], "iao_charge": -1.04, "iao_charge_in_the_clean_stack": -1.07}, {"atom": "Zn34", "bonds_angstrom": {"O255": 1.946, "O203": 1.956, "O215": 2.07, "O143": 2.231}, "bond_angles_degrees": [93.5, 93.9, 100.2, 117.0, 117.4, 128.7], "iao_charge": 1.53, "iao_charge_in_the_clean_stack": 1.54}, {"atom": "O222", "bonds_angstrom": {"Al162": 1.844, "Al168": 1.863, "Al144": 1.914}, "bond_angles_degrees": [114.0, 119.6, 122.2], "iao_charge": -0.9, "iao_charge_in_the_clean_stack": -0.95}, {"atom": "Zn38", "bonds_angstrom": {"O104": 1.835, "O118": 1.895, "O102": 1.971}, "bond_angles_degrees": [92.3, 103.2, 159.6], "iao_charge": 1.51, "iao_charge_in_the_clean_stack": 1.51}], "new_bonds_angstrom": {"Ga4–O114": 2.25, "Zn34–O143": 2.23, "O87–Al164": 2.14, "O101–O228": 1.41, "O101–O257": 1.4, "Al144–O274": 1.88, "Al149–O274": 1.88, "Al161–O218": 1.87, "Al192–O274": 1.78, "Al194–O228": 2.08}, "broken_bonds_angstrom": {"Ga9–O104": 2.6, "Zn24–O255": 2.5, "Zn34–O222": 2.46, "Zn38–O269": 3.12, "O101–Al144": 4.87, "O101–Al146": 4.69, "O101–Al149": 2.7, "O101–Al192": 4.18, "Al144–O228": 3.78, "Al147–O218": 2.64, "Al149–O257": 2.98, "Al168–O228": 3.81, "Al176–O229": 2.44}, "largest_move_of_a_host_atom_angstrom": {"within 5 Å": 3.81, "beyond": 0.44}, "included_correction_for_periodic_images_eV": 0.28, "near_atoms_angstrom": {"O274": [0.34, 0.07, 0.06], "Al192": [-1.35, 0.63, -0.01], "Al144": [0.97, -1.69, -0.02], "Al149": [1.53, 0.4, 1.47], "O269": [-1.39, 0.71, -1.77], "Al146": [0.18, 0.11, -2.38], "O255": [0.93, -1.42, -1.85], "O261": [-2.47, -0.61, 0.53], "O262": [0.45, 1.29, 2.49], "O273": [-0.41, -2.85, 0.04], "O234": [-1.75, 2.12, 0.9], "O245": [1.15, 1.6, -2.32], "O228": [2.48, 1.74, 0.47], "Al186": [-2.13, -2.25, -0.07], "O257": [0.66, 3.03, 0.36], "Al161": [-0.4, 2.76, 2.0], "O104": [-2.24, -2.17, -1.78], "O222": [2.69, -2.52, -0.01], "O101": [1.97, 3.0, 0.86], "Zn24": [-0.5, -3.45, -2.03], "Zn34": [2.3, -2.68, -2.43], "Al168": [4.26, -1.55, -0.27], "Zn38": [-3.72, -1.28, -2.39], "O203": [1.24, -4.25, -1.94], "Al162": [2.93, -4.11, 0.9], "O215": [4.26, -2.24, -1.95], "O247": [-1.98, -4.78, -1.67], "O237": [-1.26, -3.49, -4.02], "O102": [-3.42, -1.19, -4.34], "O118": [-5.11, 0.0, -2.48], "O143": [1.8, -2.85, -4.6], "Ga9": [-2.8, -4.29, -3.18], "O77": [-4.44, -3.45, -3.26], "O258": [-3.23, 5.18, -4.06]}}, "change of HSE06's formation energy in a cell of twice the area, eV": 0.58}, {"charge": "+1", "formation_energy_eV": {"HSE06": 0.1, "HISS": -0.45, "r²SCAN": 0.79}, "in_HSE06": {"net_spin_moment_mu_B": 1, "atoms": [{"atom": "O274", "bonds_angstrom": {"Al192": 1.789, "Al144": 1.903, "Al146": 1.95}, "bond_angles_degrees": [93.3, 96.5, 148.0], "iao_charge": -0.91}, {"atom": "O101", "bonds_angstrom": {"O257": 1.313, "Al149": 2.128}, "bond_angles_degrees": [109.0], "iao_charge": -0.13, "iao_charge_in_the_clean_stack": -0.89}, {"atom": "O257", "bonds_angstrom": {"O101": 1.313, "Al163": 1.891, "Al161": 2.129}, "bond_angles_degrees": [102.2, 114.6, 139.8], "iao_charge": -0.23, "iao_charge_in_the_clean_stack": -0.91}, {"atom": "Al144", "bonds_angstrom": {"O216": 1.835, "O228": 1.869, "O273": 1.885, "O255": 1.891, "O274": 1.903, "O222": 2.147}, "iao_charge": 1.21, "iao_charge_in_the_clean_stack": 1.2}, {"atom": "Al146", "bonds_angstrom": {"O245": 1.797, "O255": 1.815, "O269": 1.882, "O274": 1.95, "O78": 2.0}, "iao_charge": 1.25, "iao_charge_in_the_clean_stack": 1.25}, {"atom": "Al192", "bonds_angstrom": {"O261": 1.768, "O274": 1.789, "O234": 1.813, "O269": 1.824}, "bond_angles_degrees": [85.7, 104.2, 105.3, 108.9, 117.3, 127.3], "iao_charge": 1.28, "iao_charge_in_the_clean_stack": 1.29}, {"atom": "Al147", "bonds_angstrom": {"O262": 1.802, "O231": 1.816, "O229": 1.843, "O207": 1.887, "O133": 1.938}, "iao_charge": 1.32, "iao_charge_in_the_clean_stack": 1.3}, {"atom": "O218", "bonds_angstrom": {"Al155": 1.738, "Al182": 1.826, "Al161": 1.866}, "bond_angles_degrees": [96.7, 104.3, 124.8], "iao_charge": -0.89, "iao_charge_in_the_clean_stack": -0.89}], "new_bonds_angstrom": {"O101–O257": 1.31, "Al144–O274": 1.9, "Al146–O274": 1.95, "Al161–O218": 1.87, "Al192–O274": 1.79}, "broken_bonds_angstrom": {"O101–Al144": 3.85, "O101–Al146": 3.86, "O101–Al192": 4.16, "Al147–O218": 2.56, "Al149–O257": 2.84, "Al176–O229": 2.55}, "largest_move_of_a_host_atom_angstrom": {"within 5 Å": 3.06, "beyond": 0.23}, "hirshfeld_spins": {"O101": 0.53, "O257": 0.35}, "hyperfine_couplings_MHz": [{"atom": "O101", "isotope": "O-17", "isotropic": -51.8, "principal_values": [-256.2, 49.0, 51.8]}, {"atom": "O257", "isotope": "O-17", "isotropic": -39.8, "principal_values": [-176.5, 27.0, 30.2]}, {"atom": "O228", "isotope": "O-17", "isotropic": -17.5, "principal_values": [-36.7, -8.0, -7.9]}, {"atom": "Al149", "isotope": "Al-27", "isotropic": -10.1, "principal_values": [-11.4, -11.0, -7.8]}], "localised_orbitals": [{"eV": 1.69, "spin": "down", "filling": 0.0, "share_on_the_near_atoms": 0.93, "largest_shares": {"O101": 0.51, "O257": 0.34}}], "included_correction_for_periodic_images_eV": 0.08, "near_atoms_angstrom": {"O274": [-0.18, -0.02, -0.26], "Al144": [0.93, -1.55, -0.11], "Al192": [-1.83, 0.68, -0.19], "Al146": [0.01, 0.07, -2.2], "Al149": [1.74, 0.27, 1.4], "O228": [2.39, -0.38, -0.13], "O216": [1.11, -1.39, 1.71], "O255": [0.77, -1.57, -1.99], "O262": [0.59, 1.15, 2.42], "O269": [-1.77, 0.66, -2.01], "O273": [-0.47, -2.8, 0.03], "O234": [-1.7, 2.12, 0.9], "O257": [0.89, 2.75, 0.29], "O261": [-2.84, -0.67, 0.36], "O101": [2.04, 2.11, 0.37], "O245": [1.02, 1.55, -2.32], "Al186": [-2.22, -2.31, -0.13], "Al161": [-0.35, 2.56, 2.01], "Al163": [0.75, 3.08, -1.56], "O222": [2.67, -2.81, -0.08], "O207": [-0.59, -0.86, 3.86], "O78": [-0.26, -0.24, -4.16], "Al147": [0.43, 0.69, 4.16], "O218": [-1.27, 2.54, 3.64], "O229": [1.83, -0.43, 4.55], "O133": [1.43, 2.24, 4.75], "Al155": [-3.0, 2.53, 3.8], "O231": [-0.04, 0.57, 5.91], "Al182": [-0.78, 4.22, 4.18]}}, "change of HSE06's formation energy in a cell of twice the area, eV": 0.13}, {"charge": "0", "formation_energy_eV": {"HSE06": 0.87, "HISS": 0.82, "r²SCAN": 0.75}, "in_HSE06": {"net_spin_moment_mu_B": 0, "atoms": [{"atom": "O274", "bonds_angstrom": {"Al192": 1.759, "Al144": 1.895, "Al149": 2.056, "Al146": 2.231}, "bond_angles_degrees": [83.0, 90.0, 90.1, 117.6, 124.5, 148.1], "iao_charge": -0.89}, {"atom": "Ga9", "bonds_angstrom": {"O247": 1.781, "O258": 1.822, "O77": 1.855, "O237": 1.919}, "bond_angles_degrees": [94.8, 96.6, 105.4, 106.8, 120.3, 130.8], "iao_charge": 1.07, "iao_charge_in_the_clean_stack": 1.06}, {"atom": "O104", "bonds_angstrom": {"Al186": 1.723, "Zn38": 1.853, "Zn24": 2.128}, "bond_angles_degrees": [94.5, 113.2, 146.2], "iao_charge": -1.11, "iao_charge_in_the_clean_stack": -1.06}, {"atom": "O101", "bonds_angstrom": {"O216": 1.444, "Al176": 1.898, "Al144": 2.013}, "bond_angles_degrees": [103.9, 110.4, 143.1], "iao_charge": -0.42, "iao_charge_in_the_clean_stack": -0.89}, {"atom": "Al146", "bonds_angstrom": {"O245": 1.775, "O255": 1.784, "O269": 1.852, "O78": 1.957, "O274": 2.231}, "iao_charge": 1.25, "iao_charge_in_the_clean_stack": 1.25}, {"atom": "Al192", "bonds_angstrom": {"O261": 1.758, "O274": 1.759, "O234": 1.774, "O269": 1.807}, "bond_angles_degrees": [91.3, 108.0, 109.4, 109.4, 116.4, 119.3], "iao_charge": 1.31, "iao_charge_in_the_clean_stack": 1.29}, {"atom": "Al144", "bonds_angstrom": {"O228": 1.815, "O273": 1.848, "O274": 1.895, "O255": 1.923, "O222": 1.972, "O101": 2.013}, "iao_charge": 1.21, "iao_charge_in_the_clean_stack": 1.2}, {"atom": "O216", "bonds_angstrom": {"O101": 1.444, "Al183": 1.944, "Al153": 1.995}, "bond_angles_degrees": [88.3, 109.9, 125.4], "iao_charge": -0.43, "iao_charge_in_the_clean_stack": -0.92}], "new_bonds_angstrom": {"O101–Al176": 1.9, "O101–O216": 1.44, "Al144–O274": 1.89, "Al146–O274": 2.23, "Al149–O274": 2.06, "Al153–O216": 2.0, "Al176–O236": 2.15, "Al183–O216": 1.94, "Al192–O274": 1.76}, "broken_bonds_angstrom": {"Ga9–O104": 2.55, "O101–Al146": 4.7, "O101–Al192": 4.26, "Al144–O216": 2.86, "Al149–O216": 2.93, "Al176–O216": 2.65}, "largest_move_of_a_host_atom_angstrom": {"within 5 Å": 3.06, "beyond": 0.3}, "included_correction_for_periodic_images_eV": -0.02, "near_atoms_angstrom": {"O274": [0.0, 0.0, 0.0], "Al192": [-1.62, 0.69, -0.05], "Al144": [1.09, -1.55, -0.01], "Al149": [1.58, 0.79, 1.05], "Al146": [0.1, 0.09, -2.23], "O228": [2.41, -0.32, -0.06], "O269": [-1.6, 0.71, -1.85], "O255": [0.82, -1.51, -1.91], "O262": [0.42, 1.15, 2.36], "O273": [-0.37, -2.67, 0.19], "O257": [1.17, 2.5, 0.4], "O261": [-2.78, -0.51, 0.48], "O101": [1.38, -1.56, 1.98], "O234": [-1.62, 2.23, 0.84], "O245": [1.1, 1.55, -2.26], "Al186": [-2.1, -2.15, -0.02], "Al161": [-0.1, 2.68, 1.72], "O104": [-2.2, -2.08, -1.74], "O222": [2.63, -2.78, -0.06], "Zn24": [-0.42, -3.2, -2.05], "O216": [2.79, -1.57, 2.28], "Zn38": [-3.29, -0.72, -2.35], "O78": [-0.22, -0.24, -4.13], "Al176": [0.55, -1.98, 3.64], "Al153": [3.21, -0.2, 3.67], "O247": [-1.8, -4.65, -1.74], "O237": [-1.25, -3.37, -4.08], "Al183": [3.68, -2.89, 3.41], "Ga9": [-2.74, -4.13, -3.15], "O77": [-4.42, -3.34, -3.27], "O258": [-3.18, 5.33, -4.03]}}, "change of HSE06's formation energy in a cell of twice the area, eV": 0.02, "higher_forms_without_the_electronic_search": {"r²SCAN": [{"eV_higher": 0.05, "net_spin_moment_mu_B": 0, "new_bonds_angstrom": {"O87–Al192": 1.91, "O101–O274": 1.45, "Al186–O274": 1.89, "Al192–O274": 1.83}, "broken_bonds_angstrom": {"Ga9–O104": 2.51, "Zn38–O269": 2.66, "O101–Al192": 2.63}}, {"eV_higher": 0.69, "net_spin_moment_mu_B": 0, "new_bonds_angstrom": {"O70–Al164": 2.01, "Al186–O247": 2.06, "Al186–O274": 1.93, "Al192–O274": 1.8, "O261–O274": 1.52}, "broken_bonds_angstrom": {"Al186–O261": 2.84}}, {"eV_higher": 0.88, "net_spin_moment_mu_B": 0, "new_bonds_angstrom": {"Al148–O274": 2.0, "Al192–O274": 1.88, "O234–O274": 1.53}}, {"eV_higher": 0.96, "net_spin_moment_mu_B": 0, "new_bonds_angstrom": {"O87–Al192": 1.95, "O101–Al186": 2.12, "O101–O274": 1.44, "Al149–O274": 2.12, "Al192–O274": 1.84}, "broken_bonds_angstrom": {"O101–Al149": 2.84, "O101–Al192": 2.43}}]}}, {"charge": "−1", "formation_energy_eV": {"HSE06": 3.17, "HISS": 3.8}, "in_HSE06": {"net_spin_moment_mu_B": 1, "atoms": [{"atom": "O274", "bonds_angstrom": {"Al155": 1.873, "Al192": 1.93, "Al148": 2.024}, "bond_angles_degrees": [86.6, 89.6, 160.9], "iao_charge": -0.62}, {"atom": "O234", "bonds_angstrom": {"Al161": 1.831, "Al148": 1.844, "Al192": 1.925}, "bond_angles_degrees": [92.1, 117.3, 136.2], "iao_charge": -0.72, "iao_charge_in_the_clean_stack": -0.89}, {"atom": "Al155", "bonds_angstrom": {"O210": 1.691, "O218": 1.73, "O270": 1.769, "O274": 1.873}, "bond_angles_degrees": [87.3, 99.9, 104.9, 112.0, 113.7, 129.9], "iao_charge": 1.35, "iao_charge_in_the_clean_stack": 1.37}, {"atom": "O201", "bonds_angstrom": {"Al150": 1.785, "Al165": 1.896, "Al173": 1.942}, "bond_angles_degrees": [90.1, 91.8, 115.5], "iao_charge": -0.89, "iao_charge_in_the_clean_stack": -0.88}], "new_bonds_angstrom": {"Al148–O274": 2.02, "Al155–O274": 1.87, "Al192–O274": 1.93}, "broken_bonds_angstrom": {"Al155–O201": 2.41}, "largest_move_of_a_host_atom_angstrom": {"within 5 Å": 0.62, "beyond": 0.1}, "hirshfeld_spins": {"O274": 0.54, "O234": 0.35}, "hyperfine_couplings_MHz": [{"atom": "O274", "isotope": "O-17", "isotropic": -50.3, "principal_values": [-244.8, 46.5, 47.5]}, {"atom": "O234", "isotope": "O-17", "isotropic": -47.2, "principal_values": [-184.6, 21.0, 21.8]}, {"atom": "O94", "isotope": "O-17", "isotropic": -7.4, "principal_values": [-21.7, -0.2, -0.1]}, {"atom": "Al155", "isotope": "Al-27", "isotropic": -11.6, "principal_values": [-12.7, -12.3, -9.8]}], "localised_orbitals": [{"eV": 2.67, "spin": "down", "filling": 0.0, "share_on_the_near_atoms": 0.93, "largest_shares": {"O274": 0.51, "O234": 0.34}}], "included_correction_for_periodic_images_eV": 0.06, "near_atoms_angstrom": {"O101": [-0.07, 0.02, -0.1], "Al192": [-1.77, 0.66, 0.05], "Al144": [1.03, -1.62, -0.04], "Al149": [1.57, 0.43, 1.19], "Al146": [0.08, 0.09, -2.07], "O228": [2.43, -0.36, -0.19], "O269": [-1.67, 0.64, -1.86], "O255": [0.77, -1.57, -1.94], "O262": [0.51, 1.24, 2.36], "O273": [-0.46, -2.77, 0.05], "O234": [-1.37, 2.47, 0.57], "O257": [1.39, 2.51, 0.32], "O245": [1.1, 1.52, -2.31], "O261": [-2.92, -0.73, 0.18], "Al161": [0.15, 2.74, 1.55], "Al186": [-2.22, -2.36, -0.17], "O274": [-2.54, 1.23, 1.73], "Al148": [-3.15, 2.89, 0.74], "O218": [-1.16, 2.38, 3.96], "Al155": [-2.76, 2.14, 3.35], "O270": [-3.38, 3.5, 2.41], "O210": [-3.6, 0.96, 4.23], "O201": [-3.35, 3.17, 5.45], "Al165": [-3.86, 1.4, 5.9], "Al173": [-2.32, 3.3, 7.09], "Al150": [-4.48, 4.45, 5.99]}}, "change of HSE06's formation energy in a cell of twice the area, eV": -0.01, "higher_forms_without_the_electronic_search": {"HSE06": [{"eV_higher": 0.04, "net_spin_moment_mu_B": 1, "new_bonds_angstrom": {"In14–O249": 2.43, "Zn38–O261": 2.22, "Al155–O274": 1.79, "Al164–O274": 1.86, "Al186–O247": 2.0, "Al192–O274": 1.87}, "broken_bonds_angstrom": {"Zn24–O247": 2.56, "O78–Al146": 2.93, "Al149–O257": 2.89, "Al155–O201": 2.77, "Al168–O222": 2.35}}]}}, {"charge": "−2", "formation_energy_eV": {"HSE06": 3.99, "HISS": 4.88, "r²SCAN": 1.94}, "in_HSE06": {"net_spin_moment_mu_B": 0, "atoms": [{"atom": "O274", "bonds_angstrom": {"Al155": 1.795, "Al192": 1.888, "Al164": 1.944, "Al148": 2.122}, "bond_angles_degrees": [82.4, 85.8, 99.0, 121.2, 121.4, 137.9], "iao_charge": -0.87}, {"atom": "O78", "bonds_angstrom": {"Ga8": 1.84, "Zn31": 1.917, "Zn53": 1.937}, "bond_angles_degrees": [107.4, 110.5, 120.2], "iao_charge": -1.11, "iao_charge_in_the_clean_stack": -1.03}, {"atom": "Al146", "bonds_angstrom": {"O245": 1.753, "O255": 1.774, "O269": 1.82, "O101": 1.829}, "bond_angles_degrees": [86.5, 92.9, 107.1, 112.8, 123.8, 124.2], "iao_charge": 1.28, "iao_charge_in_the_clean_stack": 1.25}, {"atom": "Al149", "bonds_angstrom": {"O262": 1.767, "O232": 1.798, "O216": 1.815, "O228": 1.835, "O101": 1.986}, "iao_charge": 1.31, "iao_charge_in_the_clean_stack": 1.3}, {"atom": "O257", "bonds_angstrom": {"Al163": 1.719, "Al161": 1.73}, "bond_angles_degrees": [117.5], "iao_charge": -0.94, "iao_charge_in_the_clean_stack": -0.91}, {"atom": "Al155", "bonds_angstrom": {"O210": 1.695, "O218": 1.749, "O270": 1.776, "O274": 1.795}, "bond_angles_degrees": [93.2, 102.5, 107.8, 107.9, 119.0, 126.8], "iao_charge": 1.36, "iao_charge_in_the_clean_stack": 1.37}, {"atom": "O201", "bonds_angstrom": {"Al150": 1.759, "Al165": 1.867, "Al173": 1.873}, "bond_angles_degrees": [92.0, 94.4, 116.6], "iao_charge": -0.91, "iao_charge_in_the_clean_stack": -0.88}, {"atom": "Al168", "bonds_angstrom": {"O70": 1.759, "O228": 1.792, "O252": 1.82, "O215": 1.855}, "bond_angles_degrees": [88.1, 93.0, 103.4, 105.2, 116.8, 147.3], "iao_charge": 1.32, "iao_charge_in_the_clean_stack": 1.29}], "new_bonds_angstrom": {"In14–O249": 2.44, "Al148–O274": 2.12, "Al155–O274": 1.79, "Al164–O274": 1.94, "Al192–O274": 1.89}, "broken_bonds_angstrom": {"O78–Al146": 2.9, "Al149–O257": 2.79, "Al155–O201": 2.73, "Al168–O222": 2.62}, "largest_move_of_a_host_atom_angstrom": {"within 5 Å": 0.86, "beyond": 0.48}, "included_correction_for_periodic_images_eV": 0.23, "near_atoms_angstrom": {"O101": [0.04, 0.05, 0.06], "Al146": [0.23, 0.2, -1.75], "Al192": [-1.7, 0.68, 0.18], "Al149": [1.56, 0.24, 1.33], "Al144": [1.11, -1.77, 0.02], "O269": [-1.53, 0.67, -1.79], "O228": [2.49, -0.52, -0.06], "O255": [0.8, -1.48, -1.92], "O216": [1.17, -1.46, 1.83], "O262": [0.54, 1.27, 2.34], "O273": [-0.44, -2.78, 0.06], "O234": [-1.32, 2.48, 0.51], "O261": [-2.8, -0.76, 0.09], "O245": [1.15, 1.61, -2.23], "Al161": [0.16, 2.78, 1.47], "O257": [1.41, 2.82, 0.28], "Al186": [-2.2, -2.41, -0.23], "O274": [-2.82, 1.01, 1.66], "Al163": [0.95, 3.14, -1.35], "O232": [3.08, 0.52, 2.26], "Al148": [-3.08, 2.88, 0.69], "Al168": [4.18, -1.11, -0.13], "Al164": [-4.09, -0.44, 1.42], "O78": [-0.27, -0.24, -4.57], "Al155": [-2.77, 1.96, 3.18], "O218": [-1.22, 2.3, 3.93], "O70": [4.85, 0.51, -0.03], "O215": [4.27, -1.95, -1.79], "Zn53": [1.52, -0.87, -4.96], "O270": [-3.33, 3.45, 2.39], "Zn31": [-1.56, -1.63, -4.89], "Ga8": [-0.91, 1.29, -5.37], "O252": [-5.37, -1.7, 0.79], "O210": [-3.66, 0.99, 4.25], "Al165": [-3.87, 1.44, 5.92], "O201": [-3.36, 3.2, 5.55], "Al173": [-2.35, 3.3, 7.12], "Al150": [-4.49, 4.46, 6.03]}}, "change of HSE06's formation energy in a cell of twice the area, eV": 0.07, "higher_forms_without_the_electronic_search": {"HSE06": [{"eV_higher": 0.09, "net_spin_moment_mu_B": 0, "new_bonds_angstrom": {"In14–O249": 2.41, "In15–O203": 2.46, "Al148–O274": 2.03, "Al155–O274": 1.84, "Al164–O274": 1.94, "Al192–O262": 2.03, "Al192–O274": 1.83}, "broken_bonds_angstrom": {"Zn60–O80": 2.67, "O78–Al146": 3.02, "Al149–O257": 2.72, "Al168–O222": 2.93, "Al192–O269": 3.23}}], "r²SCAN": [{"eV_higher": 0.08, "net_spin_moment_mu_B": 0, "new_bonds_angstrom": {"In15–O203": 2.41, "Al148–O274": 2.03, "Al155–O274": 1.83, "Al164–O274": 1.94, "Al192–O262": 2.04, "Al192–O274": 1.84}, "broken_bonds_angstrom": {"O78–Al146": 2.94, "Al149–O257": 2.72, "Al155–O201": 2.3, "Al168–O222": 2.96, "Al192–O269": 3.22}}]}}], "to_add_to_HSE06's_formation_energies_eV": {"with O from amorphous Al₂O₃ that is in equilibrium with the element Al": 5.0}, "charges_tried_and_not_held": {"r²SCAN": {"+2": "a hole lay in the stack's own filled states, wholly or in part", "−1": "a hole lay in the stack's own filled states, wholly or in part"}}, "agreement_of_the_functionals": {"formation_energies_of_one_sign": "4 of 5"}, "run_times": ["r²SCAN relaxation in our DFT code, 18 runs (273 to 274 atoms): 41 to 2,328 s each on 16 vCPUs (AMD EPYC, AMD EPYC 9755, Intel Xeon, Intel Xeon 6975P-C).", "search of the defect's forms with the learned potential PET-MAD, 2 runs (274 atoms): 478 to 531 s each on 16 vCPUs (AMD EPYC).", "r²SCAN single point with a search for lower states in our DFT code, 5 runs (273 to 274 atoms): 156 to 539 s each on 16 vCPUs (AMD EPYC, Intel Xeon, Intel Xeon 6975P-C).", "r²SCAN rough single points on the proposed forms in our DFT code, 7 runs (274 atoms): 135 to 439 s each on 16 vCPUs (AMD EPYC, AMD EPYC 9755, Intel Xeon, Intel Xeon 6975P-C).", "relaxations with a learned potential, and not DFT, 4 runs (274 atoms): 9 to 17 s each on one shared H100.", "HSE06 relaxation in our DFT code, 6 runs (273 to 274 atoms): 377 to 4,143 s each on 16 vCPUs (AMD EPYC, Intel Xeon).", "HSE06 single point with a search for lower states in our DFT code, 6 runs (273 to 274 atoms): 607 to 1,909 s each on 32 vCPUs (AMD EPYC, Intel Xeon).", "HSE06 relaxation in our DFT code, 3 runs (274 atoms): 757 to 2,997 s each on 32 vCPUs (AMD EPYC, Intel Xeon).", "HISS single point with a search for lower states in our DFT code, 5 runs (274 atoms): 54 to 76 s each on one H100.", "HISS single point with a search for lower states in our DFT code (273 atoms): 625 s on 32 vCPUs (AMD EPYC).", "TASK single point with a search for lower states in our DFT code, 5 runs (274 atoms): 14 to 21 s each on one H100.", "TASK single point with a search for lower states in our DFT code (273 atoms): 135 s on 16 vCPUs (AMD EPYC).", "HSE06 single point with a search for lower states in our DFT code, 2 runs (274 atoms): 123 to 199 s each on one H100.", "r²SCAN relaxation in our DFT code (273 atoms): 31 s on one H100.", "HSE06 relaxation in our DFT code (546 atoms): 30 s on one H200.", "HSE06 relaxation in our DFT code, 5 runs (547 atoms): 45 to 93 s each on one H100."]}